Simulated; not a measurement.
{"formula": "Zr2CSb", "space_group": "R-3m", "property": "orbital make-up of the electronic states", "method": {"name": "r²SCAN, with Löwdin's projections of the states", "program": "our DFT code", "known_error": "In our tests on 61 crystals, our DFT code and VASP agreed within 0.05 eV on a centre and 1 point on a share nine times in ten, but another choice of orbitals often changes a share by 10 to 60% of itself, and typically moves a centre by 0.1 eV, or by 0.3 for an early metal's d and 0.7 for a metal's p."}, "notes": ["Our DFT code projects the states on free atoms' orbitals, made orthogonal by Löwdin's method, and our own script averages over energy, so counts and shares are approximate.", "A shell's centre is the mean energy of the middle 80% of its filled states, over all its element's atoms, and its marks are the means around their 10% and 90% points. Its count includes its share of the bonds, so a formally empty shell has one too.", "Energies are from the Fermi level, and states are counted down to −17 eV. A shell may have gaps between its marks, so its centre is a mean and needn't be a level. Weight in a distant band can pull a mark far out, and the centre too.", "Densities of states are of both spins, and are converged to about 5%, except beside narrow peaks and in dips. Those at the Fermi level are averaged over about 0.1 eV, so beside a steep edge they take in its tail.", "The rest of the states lies in shells that aren't named, such as most elements' outer s, or in no orbital, as between the atoms. Most metals' empty p shells aren't projected on, so their neighbours' counts and shares take in part of that weight.", "These states are calculated without spin–orbit coupling, which would split Sb 5p."], "structure": {"cell": {"a": 3.472, "c": 21.004}, "sites": [["Zr", "6c", 0, 0, 0.2764], ["C", "3a", 0, 0, 0], ["Sb", "3b", 0, 0, 0.5]], "relaxed_in": "r²SCAN", "starting_structure": "a calculated one from the Alexandria database"}, "values": {"filled_shells": {"Zr 4d": {"electrons_per_atom": 2.9, "centre_eV": null, "lower_mark_eV": null, "upper_mark_eV": -0.5}, "C 2p": {"electrons_per_atom": 3.3, "centre_eV": -3.4, "lower_mark_eV": -4.7, "upper_mark_eV": -2.5}, "Sb 5s": {"electrons_per_atom": 1.6, "centre_eV": -9.86, "lower_mark_eV": -11.4, "upper_mark_eV": -6.3}, "Sb 5p": {"electrons_per_atom": 3.6, "centre_eV": -3.27, "lower_mark_eV": -5.8, "upper_mark_eV": -0.7}}, "states_at_the_fermi_level_per_eV_per_atom": 0.51, "mean_states_per_eV_per_atom_in_ranges_from_the_fermi_level": {"−1.5 to 0 eV": 0.37, "−0.3 to 0 eV": 0.58, "0 to 0.3 eV": 0.49, "0 to 1.5 eV": 0.55}, "shares_at_the_fermi_level_percent": {"Zr 4d": 60, "Sb 5p": 31, "C 2p": 5, "Sb 5s": 1, "the rest": 4}, "states_at_the_fermi_level_per_eV_per_atom_of_its_element": {"Zr 4d": 0.61, "C 2p": 0.097, "Sb 5s": 0.021, "Sb 5p": 0.62}}, "ground_state": {"method": "r²SCAN", "program": "our DFT code", "energy_above_hull_meV_per_atom": 84, "magnetic_order": "none"}, "notes_on_the_results": {"notes": ["Part of Zr 4d lies far down, among the s bands, which pull its lower mark down to −8.0 eV, and can pull its centre too, which comes out at −2.93 eV, so neither is given as a value.", "Within 1.5 eV of the Fermi level the density of states, per eV and atom and averaged over about 0.1 eV, is highest (0.70) at +0.70 eV. Within 1.5 eV of the Fermi level it is lowest (0.22) at −1.10 eV.", "The remaining notes are on the crystal's structure and ground state.", "Another structure of this formula, one from Alexandria in space group P6_3/mmc, lies 70 meV per atom below the crystal."]}, "run_times": {"this_property": ["Our DFT code, r²SCAN single point with density of states (4 atoms, 12×12×12 k-mesh, 22×22×22 k-mesh for the density of states): 15 s on 16 vCPUs (Intel Xeon)."]}}